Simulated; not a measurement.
{"formula": "Sr3NiInO6", "space_group": "C2/c", "property": "effective masses", "method": {"name": "r²SCAN+U without spin–orbit coupling or phonons, as the bare bands' conductivity masses, averaged over each edge's carriers at 300 K", "program": "The DFT code and BoltzTraP2 26.3.1"}, "notes": ["A carrier's mass is the harmonic mean over directions.", "The distance to the next band is the least at one k-point, among the states within 0.1 eV of the edge.", "A density-of-states mass is that of one band with both spins which would hold as many carriers.", "Spin–orbit coupling on its heavy atoms can change the masses markedly.", "The moments are held in their order, which a real crystal may have lost at 300 K. Another order, even of nearly the same energy, can halve or double a heavy mass.", "Values are capped at 50 mₑ. A heavier mass is only rough, and the interpolation's noise can make it far too light.", "These masses can depend strongly on the U, and with the same U two codes differed by a quarter in one of our tests. Real carriers in such a crystal may hop as small polarons, which are left out.", "Coordinates of k are in the reciprocal axes of the conventional cell.", "The remaining notes are on the crystal's structure and ground state.", "In our tests on oxides, the gap in r²SCAN with a U missed measured ones by 0.5 eV on average, and was about as often too wide as too narrow.", "r²SCAN+U can choose the wrong magnetic order, or give one to a crystal that really has none."], "caution": "Some of these results are doubtful; see the notes after them.", "structure": {"cell": {"a": 9.063, "b": 9.616, "c": 6.85, "beta": 92.45}, "sites": [["Sr", "4e", 0, 0.1192, 0.25], ["Sr", "8f", 0.1865, 0.4333, 0.3794], ["Ni", "4c", 0.25, 0.25, 0], ["In", "4e", 0, 0.7446, 0.25], ["O", "8f", 0.0696, 0.3469, 0.0451], ["O", "8f", 0.1258, 0.0929, 0.9136], ["O", "8f", 0.2221, 0.3214, 0.7048]], "relaxed_in": "r²SCAN+U (U = 2.4 eV on Ni)", "starting_structure": "a calculated one from the Alexandria database"}, "values": {"electron_mass_mₑ": 4.2, "electron_masses_by_direction_mₑ": {"along b": 2.8, "along a": 2.9, "normal to the ab plane": "over 50"}, "electron_density_of_states_mass_mₑ": 4.3, "effective_density_of_conduction_states_at_300_K_per_cm3": 2.2e+20, "conduction_bottom_at": "Γ", "distance_to_the_next_conduction_band_of_its_spin_eV": 0.0, "distance_to_the_conduction_bottom_of_the_other_spin_eV": 1.57, "hole_mass_mₑ": 3.9, "hole_masses_by_direction_mₑ": {"along c": 1.9, "normal to the bc plane": 8.1, "along b": 9.3}, "hole_density_of_states_mass_mₑ": 4.3, "effective_density_of_valence_states_at_300_K_per_cm3": 2.2e+20, "valence_top_at": "near k = (0.8, 0, −0.5)", "distance_to_the_next_valence_band_of_its_spin_eV": 0.0, "distance_to_the_valence_top_of_the_other_spin_eV": 0.73}, "ground_state": {"method": "r²SCAN+U", "program": "dft", "energy_above_hull_meV_per_atom": 0, "magnetic_order": "ferromagnetic", "kind_of_order_is_decided_in_this_method": false}, "notes_on_the_results": {"notes": ["Electrons, whose edge lies at Γ: 2.84 mₑ along b, 2.94 along a and 68 normal to the ab plane, with a harmonic mean of 4.24. Their density-of-states mass, that of one band with both spins which would hold as many carriers as all their valleys do, is 4.27 mₑ. At the edge's own wavevector, the next band of its spin lies 0.05 eV higher. Among the states within 0.1 eV of the edge, that vertical distance falls to zero. The other spin's edge lies about 1.57 eV higher.", "The gap of these bands, 0.83 eV, is well under HSE06's, 2.29, but HSE06 can overstate the gaps of such compounds, so either may be the nearer.", "The remaining notes are on the crystal's structure and ground state.", "The magnetic order is undecided, since the lowest states are too close to rank with confidence.", "The gap depends on the order: in r²SCAN+U and on the same k-points, another state, with opposed spins and no net moment, has a gap that is 0.17 eV wider."], "on_the_method": {"known_error": "We have no test on magnets or on bands as narrow as its electrons' and holes', whose masses depend strongly on the functional and the U, and whose real carriers often hop as small polarons."}}, "run_times": {"this_property": ["r²SCAN+U single point with band energies, 6 runs (22 atoms, 128 k-points, spin-polarised): from 18 s (bands at 1 k-point) to 64 s (bands at 320 k-points) on 16 vCPUs (AMD EPYC), summing to 3.8 min.", "BoltzTraP2, band interpolation and Boltzmann transport (22 atoms, 4 bands, 313 irreducible k-points): 5 s on 4 vCPUs (AMD EPYC).", "Together these used 61 vCPU-minutes."]}}